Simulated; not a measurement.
{"formula": "BaPdAs2", "space_group": "Cmcm", "property": "shifts of the vibrations at Γ with pressure", "method": {"name": "harmonic modes at Γ, from force constants by perturbation theory in r²SCAN, in cells with 2% less and more volume, with the shape and atoms relaxed", "program": "The DFT code, with our own scripts for the modes and their slopes", "known_error": "In our only test on a metal, Sb, the slope was nearly twice the measured one, while in 14 insulators without moments, half of 62 measured slopes, all under 10 cm⁻¹ per GPa, were met within 0.4."}, "notes": ["A Grüneisen parameter is −d ln ν/d ln V, and a slope is that times the frequency over the bulk modulus, both at zero pressure and 0 K.", "Under 50 cm⁻¹ neither a Grüneisen parameter nor a slope counts as a value, since a small error in the forces can change them much.", "In our tests, two codes' Grüneisen parameters differed by up to 0.15 for lines above 170 cm⁻¹, and mostly by up to 0.4 for those from 90 to 150, and none under 90 was compared. For a line near 90 cm⁻¹ that pressure softens fast, they were −5.9 and −4.4.", "In our tests on 20 non-magnetic metals in r²SCAN, 1.5 times the k-points along each axis changed the highest line's Grüneisen parameter by 3% or less in 18, and by 10 and 14% in the other two.", "The k-points can move a metal's low modes far: in our tests a denser mesh raised one by half in one metal, and made a large imaginary one real in another.", "Wavevectors q are in the reciprocal axes of the conventional cell."], "caution": "Some of these results are doubtful; see the notes after them.", "values": {"highest_mode_slope_cm-1_per_GPa": 4.7, "highest_mode_gruneisen_parameter": 1.72, "least_gruneisen_parameter_of_modes_from_50_cm-1": 1.0, "modes": [{"frequency_cm-1": 37, "symmetry": "B3g", "allowed_in": "Raman", "gruneisen_parameter": null, "slope_cm-1_per_GPa": null, "kinetic_energy_and_motion": "As 67%, Ba 24%; stretches As–As"}, {"frequency_cm-1": 74, "symmetry": "B3u", "allowed_in": "infrared", "gruneisen_parameter": 1.4, "slope_cm-1_per_GPa": 1.4, "kinetic_energy_and_motion": "As 46%, Pd 35%, Ba 19%"}, {"frequency_cm-1": 75, "symmetry": "B1u", "allowed_in": "infrared", "gruneisen_parameter": 1.4, "slope_cm-1_per_GPa": 1.5, "kinetic_energy_and_motion": "As 53%, Pd 33%"}, {"frequency_cm-1": 77, "symmetry": "B1g", "allowed_in": "Raman", "gruneisen_parameter": 1.0, "slope_cm-1_per_GPa": 1.1, "kinetic_energy_and_motion": "As 69%, Ba 28%"}, {"frequency_cm-1": 85, "symmetry": "B3g", "allowed_in": "Raman", "gruneisen_parameter": 2.2, "slope_cm-1_per_GPa": 2.6, "kinetic_energy_and_motion": "Ba 60%, As 23%, Pd 17%"}, {"frequency_cm-1": 90, "symmetry": "B1g", "allowed_in": "Raman", "gruneisen_parameter": 1.3, "slope_cm-1_per_GPa": 1.6, "kinetic_energy_and_motion": "Ba 39%, Pd 32%, As 29%"}, {"frequency_cm-1": 96, "symmetry": "B3g", "allowed_in": "Raman", "gruneisen_parameter": 2.5, "slope_cm-1_per_GPa": 3.4, "kinetic_energy_and_motion": "Pd 43%, As 43%"}, {"frequency_cm-1": 96, "symmetry": "B1g", "allowed_in": "Raman", "gruneisen_parameter": 1.1, "slope_cm-1_per_GPa": 1.5, "kinetic_energy_and_motion": "Pd 42%, As 30%, Ba 28%"}, {"frequency_cm-1": 98, "symmetry": "B1u", "allowed_in": "infrared", "gruneisen_parameter": 2.0, "slope_cm-1_per_GPa": 2.8, "kinetic_energy_and_motion": "Ba 50%, As 48%"}, {"frequency_cm-1": 102, "symmetry": "Ag", "allowed_in": "Raman", "gruneisen_parameter": 1.6, "slope_cm-1_per_GPa": 2.3, "kinetic_energy_and_motion": "Ba 86%"}, {"frequency_cm-1": 108, "symmetry": "B2u", "allowed_in": "infrared", "gruneisen_parameter": 1.9, "slope_cm-1_per_GPa": 2.9, "kinetic_energy_and_motion": "Ba 58%, Pd 37%"}, {"frequency_cm-1": 125, "symmetry": "Ag", "allowed_in": "Raman", "gruneisen_parameter": 1.7, "slope_cm-1_per_GPa": 3.0, "kinetic_energy_and_motion": "Pd 83%"}, {"frequency_cm-1": 129, "symmetry": "B3u", "allowed_in": "infrared", "gruneisen_parameter": 2.0, "slope_cm-1_per_GPa": 3.6, "kinetic_energy_and_motion": "As 53%, Ba 46%"}, {"frequency_cm-1": 140, "symmetry": "B2u", "allowed_in": "infrared", "gruneisen_parameter": 3.5, "slope_cm-1_per_GPa": 7.0, "kinetic_energy_and_motion": "As 83%; stretches Pd–As"}, {"frequency_cm-1": 149, "symmetry": "Ag", "allowed_in": "Raman", "gruneisen_parameter": 1.1, "slope_cm-1_per_GPa": 2.2, "kinetic_energy_and_motion": "As 100%"}, {"frequency_cm-1": 152, "symmetry": "B3u", "allowed_in": "infrared", "gruneisen_parameter": 2.5, "slope_cm-1_per_GPa": 5.3, "kinetic_energy_and_motion": "As 63%, Pd 37%; stretches Pd–As"}, {"frequency_cm-1": 157, "symmetry": "B1g", "allowed_in": "Raman", "gruneisen_parameter": 2.8, "slope_cm-1_per_GPa": 6.1, "kinetic_energy_and_motion": "As 72%, Pd 23%; stretches Pd–As"}, {"frequency_cm-1": 179, "symmetry": "Ag", "allowed_in": "Raman", "gruneisen_parameter": 2.87, "slope_cm-1_per_GPa": 7.2, "kinetic_energy_and_motion": "As 89%; stretches Pd–As"}, {"frequency_cm-1": 185, "symmetry": "B2u", "allowed_in": "infrared", "gruneisen_parameter": 1.2, "slope_cm-1_per_GPa": 3.1, "kinetic_energy_and_motion": "As 74%, Pd 22%; stretches Pd–As"}, {"frequency_cm-1": 187, "symmetry": "B1u", "allowed_in": "infrared", "gruneisen_parameter": 1.58, "slope_cm-1_per_GPa": 4.2, "kinetic_energy_and_motion": "As 61%, Pd 38%; stretches Pd–As"}, {"frequency_cm-1": 193, "symmetry": "B3g", "allowed_in": "Raman", "gruneisen_parameter": 1.72, "slope_cm-1_per_GPa": 4.7, "kinetic_energy_and_motion": "As 67%, Pd 31%; stretches Pd–As"}], "bulk_modulus_GPa": 71, "percent_change_of_axes_for_1_percent_of_volume": {"a": 0.37, "b": 0.32, "c": 0.31}}, "structure": {"cell": {"a": 4.727, "b": 17.349, "c": 4.608}, "sites": [["Ba", "4c", 0, 0.1055, 0.25], ["Pd", "4c", 0, 0.3126, 0.25], ["As", "4c", 0, 0.4619, 0.25], ["As", "4c", 0, 0.7498, 0.25]], "relaxed_in": "r²SCAN", "starting_structure": "a calculated one from the Materials Project"}, "ground_state": {"method": "r²SCAN", "program": "dft", "energy_above_hull_meV_per_atom": 0, "magnetic_order": "none"}, "notes_on_the_results": {"notes": ["If it's really a metal, free electrons largely hide the infrared lines.", "Its harmonic spectrum, by frozen waves, has a mode of 11i cm⁻¹ at q = (0, 1/2, 0), so the crystal may distort at 0 K, and all of this is for the undistorted structure."]}, "run_times": {"this_property": ["r²SCAN relaxation in a fixed cell, 6 runs (8 atoms, 512 k-points, 3 steps): 13 to 16 s each on 16 vCPUs (AMD EPYC), summing to 89 s.", "r²SCAN DFPT Γ-point phonons with their ground state, 3 runs (8 atoms, 512 k-points): 14 to 22 min each on 16 vCPUs, summing to 51 min.", "Together these used 14 vCPU-hours."]}}